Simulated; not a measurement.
{"formula": "Zr4C3N", "space_group": "Pm-3m", "property": "surface energy and work function", "of": {"face": "(1 1 0)", "termination": "half a plane of Zr2C2, with Zr2CN at 1.65 Å beneath it as cut"}, "method": {"name": "r²SCAN on a slab", "program": "dft", "known_error": "In our r²SCAN tests, work functions were 0.2 eV too low on average and up to 0.7 (37 faces of 16 crystals), and five elements' mean surface energies within 21% of measurement; compounds' are untested."}, "notes": ["The surface stress is rough: in our test on one face of a metal, it went from 0.8 to 1.9 N/m with the mesh and the thickness.", "The cut leaves half of one plane on each side, and a face that ends in a whole plane can have very different values.", "The cut breaks 45.2 Zr–Zr (3.31 Å), 19.4 Zr–C (2.34 Å) and 6.5 Zr–N (2.34 Å) bonds per nm², for the two new faces together.", "The slab is bare and stoichiometric. A learned potential (PET-OMat) chose its cut and starting positions, from which r²SCAN relaxed it. A reconstruction may have been missed, and no other thickness was tried."], "structure": {"cell": {"a": 4.68}, "sites": [["Zr", "1a", 0, 0, 0], ["Zr", "3c", 0, 0.5, 0.5], ["C", "3d", 0.5, 0, 0], ["N", "1b", 0.5, 0.5, 0.5]], "relaxed_in": "r²SCAN", "starting_structure": "a calculated one from the Alexandria database", "slab": {"atoms": 32, "thickness_A": 13.2, "surface_cell": {"a": 4.68, "b": 6.62, "gamma": 90.0}}}, "values": {"surface_energy_J_per_m2": 2.41, "work_function_eV": 3.2, "tensile_surface_stress_averaged_over_directions_N_per_m": 0.5, "outer_atoms_move_out_from_slab_middle_A": {"Zr": -0.23, "C": -0.17}}, "ground_state": {"method": "r²SCAN", "program": "dft", "energy_above_hull_meV_per_atom": 0, "magnetic_order": "none"}, "run_times": {"this_property": ["The learned potential PET-OMat, first guess at the structure, which DFT may not use (8 atoms): 7 s on 4 vCPUs (AMD EPYC).", "The learned potential PET-OMat, screening and relaxations of candidate slabs, 3 runs (at most 112 atoms): from 23 s (1 face) to 44 s (7 faces) on 16 vCPUs, summing to 1.7 min.", "r²SCAN relaxation in a fixed cell, 3 runs (cell with vacuum, 5 steps): from 22 s (24 atoms, 64 k-points) to 69 s (40 atoms, 32 k-points) on 16 vCPUs (Intel Xeon), summing to 2.6 min.", "r²SCAN single point, 3 runs (cell with vacuum): from 34 s (24 atoms, 144 k-points) to 1.7 min (40 atoms, 72 k-points) on 16 vCPUs (Intel Xeon), summing to 3.4 min.", "r²SCAN single point, 3 runs (8 atoms): from 26 s (2,016 k-points) to 74 s (2,232 k-points) on 4 vCPUs (Intel Xeon), summing to 2.8 min.", "Together these used 2.2 vCPU-hours.", "These runs were for 3 cuts of its faces together."]}}